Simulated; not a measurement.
{"what": "Modifying a surface, as before an etch: OH replaced by F, on hydroxylated monoclinic ZrO₂(001), with 7.5 bridging OH per nm²", "coverage": "6 exchanges in the cell, which is 5.6 per nm², or 3/2 for each (1×1) cell of the unreconstructed face", "series": "The coverage changes, through 1, 2, 4, 6 and 8 in the cell.", "method": "Plane-wave PAW DFT in our DFT code, with a smooth cutoff centred on 570 eV, a Γ-centred 2×2 mesh, a dipole correction, and Gaussian smearing of 0.02 eV, extrapolated to zero. Slabs and gases were relaxed in r²SCAN+rVV10. RPBE, rev-vdW-DF2 and HSE06 are single points on the r²SCAN+rVV10 structures and lattice, and of those only rev-vdW-DF2 has dispersion. The cell keeps the untreated lattice, so a modified layer can be strained. Energies have no zero-point, thermal or spin–orbit terms, and none is a barrier. Each slab's energy had a search for lower electronic states, spin-polarised ones included (a lighter one in HSE06). Each gas is the lowest of a few shapes, in each functional's own lowest spin, which needn't be the measured ground state.", "starting_surface": "Zr₃₂H₁₆O₇₂, over 107.3 Å². The slab was cut from the bulk crystal, with 4 trilayers, of which the lowest is held. Water was split on it, at places that were sought with the learned potential PET-MAD and ranked in r²SCAN+rVV10. Its back has the same ending, which is held too.", "search": "Basin hopping with short anneals, on the learned potentials PET-MAD-XS and PET-MAD-S (1.6), which have no spin, tried 9,442 structures, with the added atoms on the surface, in its bonds and beneath it. The lowest structures on like materials and with other added elements were also tried here, first on a learned potential. The surface's own atoms could move, but none was added or lost beyond the exchange, which fixes only the net composition. A structure didn't count if a molecule had come off (but for a hydride that hydrogen bonds hold), if two like added atoms had bonded, if one lay among the held atoms, or if it stood over 6 Å above the starting top. DFT calculated 16 of them and relaxed 15, with PET-MAD-S choosing the optimiser's steps. The lowest in this cell needn't be the real surface's form, nor one that it can reach.", "known_errors": "This surface's values haven't been checked against measurements. On elemental metals, r²SCAN+rVV10 overbound 14 measured adatoms by a mean 12% of their bonds (0.41 eV), and RPBE erred by 5%. Against nine measured enthalpies of reactions among main-group gases, the bare electronic energies were off by a mean 2% (0.16 eV) in r²SCAN+rVV10, 8% in RPBE, 5% in rev-vdW-DF2 and 2% in HSE06. Against four of tungsten's fluorides, which also lack spin–orbit coupling, r²SCAN+rVV10 overbound by a mean 7% (0.9 eV). Removal energies haven't been checked against measurements, and aren't etch rates. They can jump by several eV between coverages, with how well the hole heals. Of about 1,600 whose remaining atoms another calculation also reached, a fifth were over 10% lower with the rest in its lowest known form. RPBE's removal energies can be far below the others'. In one test each on Si, TiN and HfO₂, relaxing the slabs in RPBE at its own volume raised them by 1, 5 and 19% (up to 0.65 eV), which closed under a fifth of that difference. A second search, twice as hard and from another seed, ended over 0.05 eV a cell above or below the first in 3 of 78 plain overlayers, and in 33 of 76 rebuilt layers. Those 33 differed by a median 3% of the mean reaction energy (0.04 eV), and four by over 10%. On the same structures and one k-point, VASP differed from our DFT code by a mean 0.7% in both 173 reaction energies (0.01 eV) and 100 removal energies (0.03 eV).", "lowest_structure_in_r²SCAN+rVV10": "The added atoms lie on the surface, and break none of its back bonds.", "reaction_energies_eV (negative is downhill)": [{"reaction": "OH(surface) + HF(g) → F(surface) + H₂O(g)", "mean_from_the_starting_surface": {"r²SCAN+rVV10": -0.43, "RPBE": -0.54, "rev-vdW-DF2": -0.39, "HSE06": -0.45}, "methods_on_its_sign": "they agree", "mean_from_4_to_6_in_the_cell": {"r²SCAN+rVV10": -0.32, "RPBE": -0.47, "rev-vdW-DF2": -0.29, "HSE06": -0.38}}, {"reaction": "OH(surface) + 1/2 F₂(g) → F(surface) + 1/2 O₂(g) + 1/2 H₂(g)", "mean_from_the_starting_surface": {"r²SCAN+rVV10": -0.75, "RPBE": -0.87, "rev-vdW-DF2": -0.68, "HSE06": -0.74}, "methods_on_its_sign": "they agree"}], "taking_off_an_atom": {"about": "The energy to take one atom of the surface into the gas, alone or with ligands from within 5 Å. PET-MAD-S ranked up to 12 unlike atoms that have enough within that reach, mostly with only their own and the nearest others, and DFT relaxed what the easiest of those left behind. That had no further search, so each value is an upper bound on its reaction's energy in this cell. A lone atom was taken from a modified site. Bonds and moves are net changes, since a like atom can drop into the hole. Only these products were tried.", "from_this_surface": [{"leaves_as": "ZrF₄(g)", "its_unpaired_electrons_in_r²SCAN+rVV10": 0, "energy_eV": {"r²SCAN+rVV10": 5.81, "RPBE": 2.5, "rev-vdW-DF2": 4.8, "HSE06": 4.44}, "methods_on_the_sign": "they agree", "bonds_cut": {"Zr–O": 4, "Zr–F": 6}, "net_bonds_gained_by_the_rest": {"Zr–O": 1}, "its_ligands": "It had 2 of its 4 ligands, and took 2 from other atoms.", "atoms_tried": 4, "largest_move_of_the_rest_Å": 4.28}]}, "the_modified_layer": {"about": "All in r²SCAN+rVV10, as means over each group. For the surface's own atoms, two numbers are the values before and after the modification. Bonds are judged by distance. A back bond joins two of the starting surface's atoms, other than H and terminal groups, and counts as broken once it's 25% longer or another atom has gone into it. ICOHP (more negative for a stronger covalent bond, and not a bond energy) and the bond order ICOBI come from our DFT code's own, still provisional projection, and compare only between bonds of the same elements. Bader's charges are left out where their basins are in doubt. Löwdin's depend on the projection, and show only trends.", "added_atoms": [{"atoms": "6 F, bonded to 2 Zr", "height_over_those_Å": 1.04, "Bader_charge_e": -0.77, "Löwdin_charge_e": -0.48, "F–Zr": {"length_Å": 2.14, "range_Å": [2.1, 2.18], "ICOHP_eV": -3.58, "ICOBI": 0.39}}], "lowest_and_highest_added_atom_over_the_starting_top_Å": [-1.22, -0.53], "mean_distance_to_the_nearest_like_added_atom_Å": {"F": 2.6}, "the_surface's_atoms": [{"atoms": "4 Zr, bonded to 1 F of the added atoms", "rise_Å": 0.01, "Bader_charge_e": [2.66, 2.69], "change_of_Löwdin_charge_e": 0.05, "back_bonds_an_atom": {"before": 6.5, "kept": 5.5, "lost_in_the_exchange": 1.0}, "kept_back_bonds": {"to": "O", "length_Å": [2.139, 2.137], "ICOHP_eV": [-4.35, -4.37], "ICOBI": [0.578, 0.584]}}, {"atoms": "4 Zr, bonded to 2 F of the added atoms", "rise_Å": 0.0, "Bader_charge_e": [2.66, 2.7], "change_of_Löwdin_charge_e": 0.07, "back_bonds_an_atom": {"before": 6.5, "kept": 4.5, "lost_in_the_exchange": 2.0}, "kept_back_bonds": {"to": "O", "length_Å": [2.128, 2.116], "ICOHP_eV": [-4.46, -4.58], "ICOBI": [0.596, 0.621]}}], "broken_back_bonds_in_the_cell": 0}, "levels_eV": {"about": "The edges are the highest filled and lowest empty levels on the mesh, from the vacuum over the top face. The whole slab's are often states of its untreated back, so the upper half's take only levels with a third or more of their weight above about the starting slab's middle, and can jump by 1 eV or more as a level crosses that share. They are a thin slab's, which may be surface states, and aren't the bulk's ionisation energy or electron affinity.", "edges": {"r²SCAN+rVV10": {"before": {"whole_slab": [-7.09, -2.69], "upper_half": [-7.09, -2.69]}, "after": {"whole_slab": [-7.96, -3.53], "upper_half": [-7.96, -3.53]}}, "HSE06": {"before": {"whole_slab": [-7.84, -2.32], "upper_half": [-7.84, -2.32]}, "after": {"whole_slab": [-8.72, -3.19], "upper_half": [-8.72, -3.19]}}}, "rise_of_the_vacuum_level_over_the_held_atoms'_potential": {"r²SCAN+rVV10": 0.85, "RPBE": 0.83, "rev-vdW-DF2": 0.83, "HSE06": 0.88}}, "other_structures": {"others_that_r²SCAN+rVV10_relaxed_to_within_0.01_to_0.2_eV_a_cell": 5, "some_with_other_sites_or_bonds (which needn't be the next lowest)": [{"r²SCAN+rVV10_energy_above_this_one_eV_a_cell": 0.53, "added_atoms": "6 F bonded to 2 Zr. Broken bonds of the surface's own: 1."}]}, "structure": {"about": "Relaxed in r²SCAN+rVV10, in Cartesian Å, and without its 76 deepest atoms.", "cell": [[10.255, 0.0, 0.0], [0.0, 10.464, 0.0], [0.0, 0.0, 31.0]], "added": ["F 8.05 3.93 13.02", "F 8.05 9.16 13.02", "F 2.81 9.23 13.01", "F 2.81 4.00 13.01", "F 0.37 4.30 12.33", "F 0.37 9.53 12.33"], "others": ["H 6.19 4.98 12.96", "H 6.19 10.22 12.95", "O 2.54 1.42 12.79", "O 2.54 6.65 12.79", "O 7.57 6.56 12.77", "O 7.57 1.33 12.77", "O 5.59 4.41 12.45", "O 5.59 9.64 12.45", "Zr 3.78 5.48 11.87", "Zr 3.78 0.25 11.87", "Zr 8.91 5.49 11.85", "Zr 8.91 0.26 11.85", "Zr 6.82 8.03 11.62", "Zr 6.82 2.80 11.62", "Zr 1.72 2.78 11.62", "Zr 1.72 8.01 11.62", "O 10.24 1.70 11.29", "O 10.24 6.93 11.29", "O 5.10 1.74 11.28", "O 5.10 6.97 11.28", "O 3.21 3.97 10.52", "O 3.21 9.21 10.52", "O 8.33 9.21 10.52", "O 8.33 3.98 10.52", "O 2.76 6.53 10.23", "O 2.76 1.30 10.23", "O 7.91 6.53 10.23", "O 7.91 1.30 10.23", "O 0.87 3.58 9.70", "O 0.87 8.81 9.70", "O 6.00 3.57 9.69", "O 6.00 8.80 9.69"]}, "run_times": ["r²SCAN+rVV10 relaxation of the starting surface in our DFT code, with other functionals' single points (120 atoms): 1,897 s on 16 vCPUs (Intel Xeon).", "r²SCAN+rVV10 relaxations of a gas in our DFT code, with other functionals' single points, 6 runs (2 to 5 atoms): 29 to 1,851 s each on 8 vCPUs (AMD EPYC, Intel Xeon).", "relaxations with the treatment undone, on the learned potential PET-MAD-S (1.6): 319 s on 16 vCPUs (Intel Xeon).", "HSE06 single points in our DFT code, from r²SCAN+rVV10's states (120 atoms): 1,622 s on 32 vCPUs (AMD EPYC 9755).", "basin hopping on the learned potentials PET-MAD-XS and PET-MAD-S (1.6), 2 runs (114 atoms): 1,882 to 1,942 s each on 16 vCPUs (AMD EPYC, Intel Xeon).", "r²SCAN+rVV10 relaxations of a coverage's candidates in our DFT code, with other functionals' single points (114 atoms): 3,307 s on 16 vCPUs (Intel Xeon).", "relaxations with a learned potential, and not DFT, 3 runs (114 atoms): 2 to 3 s each on one shared H100.", "r²SCAN+rVV10 relaxations of the surfaces that products leave behind, in our DFT code, with other functionals' single points (109 atoms): 1,403 s on 16 vCPUs (Intel Xeon).", "HSE06 single points in our DFT code, from r²SCAN+rVV10's states (114 atoms): 73 s on one H100."]}